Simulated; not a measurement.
{"step": "Sc(Me-amd)3* → Sc(CH3NC(CH3)NCH2)(Me-amd)2* + H*", "covered_by": "CH3*, 14 in the cell, or 6.9 a nm²", "abbreviations": {"Me-amd": "N,N'-dimethylacetamidinate, C4H9N2"}, "face": "Al₃Sc(111)", "about": "Part of a network of reactions for the thermal atomic layer deposition of Al3Sc on itself. The slab was cut from the crystal at rev-vdW-DF2's lattice (a = 4.094 Å), and is 7.3 Å thick, with its lowest 50% of atoms held and Al and Sc outermost. In rev-vdW-DF2 it had the lowest surface energy of 9 endings of 5 low-index faces that aren't polar, each in its smallest cell, at chemical potentials midway between those of the film's equilibria with its two neighbouring solids. In rev-vdW-DF2's tests of this slab with Cl, CO and an adatom, a finer k-mesh than the energies' moved an energy of adsorption by up to 0.03 eV (2.3%), a wider cell (where the site was the same) by 0.04 eV (2.8%), and more held layers by 0.11 eV (7.6%), where the percentages are of those energies' mean size.", "method": "Plane-wave PAW DFT in our DFT code. rev-vdW-DF2 made the structures and vibrations, from starts that learned potentials proposed, and r²SCAN+rVV10, optB88-vdW and RPBE are single points on those structures. optB88-vdW is close kin to rev-vdW-DF2, so their agreement shows little. RPBE has no dispersion, so it binds large fragments too weakly, to the slab and to each other. A star marks what is adsorbed. Energies are electronic, with no zero-point energy unless they say so. PET-MAD ran with D3 dispersion. The slab is Al84Sc28, with its lowest 56 atoms held, in a cell of 2.03 nm² by 30 Å, with a dipole correction. Its k-mesh is 2×2 shifted for structures and 2×2 shifted for energies, which are extrapolated from a Gaussian smearing of 0.2 eV. Each energy had a search for lower electronic states. rev-vdW-DF2's also tested for a magnet, and the other methods have spin only where it found one. In a bond or a structure the slab's atoms are marked (s) and the layer's (l), and z is from the slab's highest atom under the layer alone. Atoms count as bonded within 1.22 times the sum of their covalent radii plus 0.1 Å, and hollows of different stacking aren't told apart. Wavenumbers are with the slab held still, so by the reduced mass the stretch of a bond to one of its atoms is too low, by up to about half where that atom is much the lighter. The layer is held still too, so the stretch of a heavy atom's bond to one of its light atoms can be several times too low. The layer's copies are spectators, and whatever the equation names is added to them. Every structure has that same count, which stay whole on the slab but are arranged anew, and its energy is taken against the layer alone, as its own search arranged it, which needn't be the lowest way. What is added can squeeze the spectators into the rest of a small cell, which can cost more than on a wide face at this coverage. Only a metal atom that is added, bare or in a complex, may bond to spectators, and not if one of its ligands is their like. Any other bond to one counts as another species, and so as another step. Whether such a layer would form, or last at a process's temperature, isn't tested here. Each reactant and product is at its lowest found, in a cell of its own with the whole layer. But Sc(Me-amd)3* was sought by landing the free molecule, so a lower form may lie behind a barrier. A path may pass through such a form, and the values still count from the given one.", "the_layer_alone_in_rev-vdW-DF2": {"copies_by_their_bonds": {"C to 1 Al and 1 Sc": 14}}, "search": "The learned potential PET-MAD began 18 scans and 40 guesses with the bonds half made, tried tops in 64 further arrangements of the spectators, and refined the lowest. DFT tried 2 of its lowest paths, and a lower one may exist. Moves between sites, of the spectators too, are taken to be faster than the step.", "known_errors": ["Against 15 barriers of small molecules on Ru, Rh, Ir and NiAl, derived from measurements (three are those of functionals that match molecular beams, one of them RPBE), the mean absolute error was 0.41 eV (46% of the mean size) in rev-vdW-DF2, 0.50 (55%) in r²SCAN+rVV10, 0.35 (39%) in optB88-vdW and 0.16 (18%) in RPBE. On average rev-vdW-DF2 put the 7 from the gas 0.56 eV (77%) too low, the 5 splittings on the surface 0.29 eV (31%) too low and the 3 recombinations 0.28 eV (22%) too high. In rev-vdW-DF2, 29 differences between them of over 0.2 eV (0.87 on average) were 58% off, and 86% had the right sign. So rev-vdW-DF2 missed our pass mark (0.2 eV and 25%, with differences under 50% off and 85% right in sign). RPBE met it. Trends between faces are barely tested. No measured case had a halogen, a precursor or a large ligand, or was on Mo or a silicide.", "In all 26 whole reactions that were checked against tabulated enthalpies (of metal halides, carbonyls and RuO₄), all four methods put the way from the gaseous precursor to the film too far uphill, by a mean 1.6 to 1.9 eV a molecule (47% to 57% of the mean size). Their spread doesn't show this error, and how it's shared among the steps is unknown.", "That check is of clean faces. Among spectators only two values were checked, water's binding among O on Ru and CO's barrier to burning among O on Rh (with 0.44 of a layer, against the measured 0.5), and the mean absolute error was 0.18 eV (20% of the mean size) in rev-vdW-DF2, 0.33 (37%) in r²SCAN+rVV10, 0.18 (21%) in optB88-vdW and 0.27 (30%) in RPBE. These are too few for a pass.", "A lower arrangement may exist. A fragment that is no step's reactant has seldom had such a start.", "Of 161 random states and tops on covered faces, a search twice as long from another seed found one lower by over 0.1 eV for 29 (18%), by 1.12 eV at most, and only a higher one for 25. It found one for 1 of the 2 that had none.", "In 14 random cases with no spin in the narrower cells, VASP's r²SCAN+rVV10 gave the saddles' heights over their two ends within 0.008 eV of this program's on average (1.0% of their mean size), and 0.04 eV at worst."], "outcome": "The top is a saddle that was converged on DFT's forces, with a negative curvature along its mode. DFT relaxations from its two sides gave the structures before and after it. Those could stop at 0.05 eV/Å, so either may be a shelf and no true minimum.", "top_above_the_reactants_eV": {"covered": {"rev-vdW-DF2": 1.5, "r²SCAN+rVV10": 1.61, "optB88-vdW": 1.52, "RPBE": 1.79, "range": "0.29 eV, 18% of their mean size (0.11 eV without RPBE)"}, "clean": {"rev-vdW-DF2": 0.92, "r²SCAN+rVV10": 1.01, "optB88-vdW": 0.97, "RPBE": 1.17}}, "top_above_the_free_molecule_eV": {"covered": {"rev-vdW-DF2": 0.63, "r²SCAN+rVV10": 0.68, "optB88-vdW": 0.29, "RPBE": 2.73, "range": "2.44 eV, 225% of their mean size (0.39 eV without RPBE)", "signs": "agree"}, "clean": {"rev-vdW-DF2": -1.69, "r²SCAN+rVV10": -1.71, "optB88-vdW": -1.81, "RPBE": 1.41}}, "rise_of_the_top_from_the_clean_face_eV": {"rev-vdW-DF2": 2.32, "r²SCAN+rVV10": 2.4, "optB88-vdW": 2.1, "RPBE": 1.32, "range": "1.08 eV, 53% of their mean size (0.30 eV without RPBE)", "signs": "agree"}, "rates": {"about": "By transition-state theory, at kT/h over the highest in free energy of the top and the two sides, with no tunnelling, diffusion or count of equivalent paths. Where two fragments meet, a constant is per site, and is to be multiplied by both coverages. The adsorbate's atoms vibrate harmonically on a rigid slab, with imaginary modes and those under 50 cm⁻¹ raised to that, which understates the entropy of what is loosely bound. They leave out the layer's own vibrations and the entropy of its arrangements. The products apart have no energy here, so no rise to them is counted.", "°C": [200, 300, 400], "forward": {"rev-vdW-DF2_zero_point_change_to_the_top_eV": -0.21, "rev-vdW-DF2_prefactor_over_the_top_at_300_°C_per_s": "4.8e+12", "log10_rate_constant_per_s": {"rev-vdW-DF2": [-1.1, 1.3, 3.1], "r²SCAN+rVV10": [-2.3, 0.4, 2.3], "optB88-vdW": [-1.4, 1.1, 2.9], "RPBE": [-4.2, -1.2, 0.9], "range": [3.1, 2.5, 2.2], "range_without_RPBE": [1.2, 0.9, 0.8]}}, "from_the_gas": {"about": "Of an ideal gas that is trapped at every collision, and then either leaves or takes this step, on 15 sites a nm². It assumes a free way to where the path begins, which may be a ready hole in the layer, so the real chance may be orders of magnitude lower.", "collisions_per_site_and_s_at_10_Pa": [4700.0, 4200.0, 3900.0], "log10_chance_per_collision_if_the_way_in_is_free": {"rev-vdW-DF2": [-12.3, -11.2, -10.4], "r²SCAN+rVV10": [-12.9, -11.7, -10.9], "optB88-vdW": [-8.7, -8.3, -7.9], "RPBE": [-34.6, -29.7, -26.1], "range": [25.9, 21.4, 18.2], "range_without_RPBE": [4.2, 3.4, 3.0]}}}, "in_rev-vdW-DF2": {"apart": {"Sc(Me-amd)3*": "it lies clear of the slab"}, "along_the_path": {"before": {"eV_against_the_top_on_the_structures_mesh": -1.44, "parting_C43–H44_Å": 1.11, "bonded": "it lies clear of the slab"}, "top": {"eV_against_the_top_on_the_structures_mesh": 0.0, "parting_C43–H44_Å": 1.96, "bonded": "H to 1 Al"}, "after": {"eV_against_the_top_on_the_structures_mesh": -0.24, "parting_C43–H44_Å": 3.16, "bonded": "H to 1 Al and 1 Sc"}}, "at_the_top": {"bonds_to_the_slab_Å": {"H44–Al(s)": [1.94]}, "own_bonds_Å": {"Sc1–N6": 2.19, "C2–N6": 1.44, "Sc1–C7": 2.58, "N6–C7": 1.34, "C7–C8": 1.5, "Sc1–N12": 2.2, "C7–N12": 1.34, "N12–C13": 1.45, "Sc1–N21": 2.15, "C17–N21": 1.44, "Sc1–C22": 2.62, "N21–C22": 1.34, "C22–C23": 1.51, "Sc1–N27": 2.24, "C22–N27": 1.33, "N27–C28": 1.44, "Sc1–N36": 2.24, "C32–N36": 1.44, "Sc1–C37": 2.69, "N36–C37": 1.32, "C37–C38": 1.5, "Sc1–N42": 2.28, "C37–N42": 1.36, "N42–C43": 1.34}, "bader_charge_e": -0.34, "bader_charges_e": {"Sc1": 1.97, "C2": 0.36, "N6": -1.19, "C7": 0.99, "C8": 0.0, "N12": -1.19, "C13": 0.36, "C17": 0.38, "N21": -1.2, "C22": 1.0, "C23": 0.01, "N27": -1.2, "C28": 0.37, "C32": 0.36, "N36": -1.17, "C37": 0.96, "C38": 0.01, "N42": -1.25, "C43": 0.44}, "work_function_eV": {"the_layer_alone": 3.52, "with_it": 2.77}, "wavenumbers_cm-1": "753i 23 29 35 36 40 47 50 57 70 74 75 78 83 88 103 113 119 125 129 139 147 153 159 165 169 173 193 213 226 237 253 267 278 280 312 320 326 343 360 365 384 480 539 544 547 551 554 558 565 568 577 748 782 785 787 801 925 938 942 951 995 1003 1005 1047 1055 1071 1072 1075 1086 1088 1091 1108 1112 1118 1131 1135 1172 1185 1203 1267 1337 1339 1344 1370 1374 1384 1393 1398 1401 1410 1417 1417 1418 1424 1433 1433 1437 1437 1441 1443 1443 1445 1448 1451 1455 1469 1470 1472 1497 1507 1527 2856 2860 2865 2866 2875 2895 2900 2911 2912 2913 2943 2948 2949 2989 2990 2995 2996 2997 3002 3004 3008 3017 3045 3056 3057 3119", "to_the_nearest_spectators_Å": ["H45–H(l) 1.95", "H46–H(l) 2.01", "H45–H(l) 2.05"], "structure_Å": "Sc1 0.00 0.00 5.08; C2 2.42 -2.45 5.08; H3 2.73 -2.57 6.14; H4 3.31 -2.65 4.46; H5 1.68 -3.23 4.85; N6 1.84 -1.15 4.80; C7 2.57 -0.03 4.83; C8 4.02 0.00 5.24; H9 4.10 -0.03 6.34; H10 4.52 0.91 4.88; H11 4.55 -0.87 4.84; N12 1.85 1.05 4.53; C13 2.38 2.39 4.72; H14 2.64 2.60 5.78; H15 3.28 2.59 4.11; H16 1.61 3.12 4.42; C17 0.99 -0.14 8.33; H18 1.88 0.46 8.59; H19 0.36 -0.21 9.24; H20 1.33 -1.16 8.10; N21 0.28 0.38 7.18; C22 -0.21 1.63 7.12; C23 -0.15 2.60 8.27; H24 0.24 2.15 9.18; H25 -1.16 3.01 8.47; H26 0.48 3.46 8.00; N27 -0.73 1.94 5.94; C28 -1.28 3.24 5.69; H29 -0.54 4.06 5.80; H30 -1.65 3.29 4.65; H31 -2.14 3.48 6.35; C32 -1.08 -3.16 6.08; H33 -1.78 -3.16 6.94; H34 -1.34 -4.03 5.44; H35 -0.07 -3.32 6.47; N36 -1.12 -1.92 5.33; C37 -2.26 -1.46 4.84; C38 -3.58 -2.14 5.05; H39 -4.42 -1.55 4.68; H40 -3.73 -2.34 6.12; H41 -3.59 -3.11 4.54; N42 -2.09 -0.26 4.20; C43 -3.05 0.42 3.56; H44 -3.07 0.28 1.60; H45 -2.87 1.49 3.44; H46 -4.10 0.12 3.65; Al(s) -2.36 -0.19 -0.13; H(l) -3.99 2.43 2.14; H(l) -5.24 0.76 2.13; H(l) -1.25 2.01 2.30"}}, "notes": ["Sc(Me-amd)3* is bound differently on the clean face (Sc to 3 Al and 1 Sc; N to 1 Sc (×2); N to 1 Al), so the two faces' values are of unlike states.", "The two faces' tops are bound in unlike ways, so their difference includes a change of path.", "In RPBE the reactant lies above the free molecule at this structure, so barriers and rates from that state mean little there."], "run_times": ["a search for a fragment's layers with the learned potential PET-MAD (224 atoms): 5,656 s on 16 vCPUs (AMD EPYC).", "anneals by molecular dynamics, and relaxations with a learned potential, and not DFT (168 atoms): 98 s on one shared H100.", "relaxations with a learned potential, and not DFT (168 atoms): 2 s on one shared H100.", "rev-vdW-DF2 relaxation of a slab in our DFT code, 4 runs (168 atoms): 112 to 156 s each on 16 vCPUs (AMD EPYC, Intel Xeon).", "rev-vdW-DF2 single point on a slab in our DFT code, with a search for lower electronic states, 4 runs (168 to 214 atoms): 53 to 630 s each on 16 vCPUs (AMD EPYC, Intel Xeon).", "a search for a fragment's poses with the learned potential PET-MAD (158 atoms): 4,463 s on 16 vCPUs (AMD EPYC).", "a search for a step's saddles with the learned potential PET-MAD, 2 runs (158 to 214 atoms): 2,608 to 2,796 s each on 16 vCPUs (AMD EPYC).", "a search for a fragment's poses among spectators with the learned potential PET-MAD (214 atoms): 3,352 s on 16 vCPUs (AMD EPYC).", "rev-vdW-DF2 search for a saddle and its ends in our DFT code, with the learned potential PET-MAD choosing the steps (214 atoms): 3,227 s on 16 vCPUs (Intel Xeon).", "r²SCAN+rVV10 single point on a slab in our DFT code, with a search for lower electronic states, 2 runs (168 to 214 atoms): 170 to 235 s each on 16 vCPUs (AMD EPYC, Intel Xeon).", "optB88-vdW single point on a slab in our DFT code, with a search for lower electronic states, 2 runs (168 to 214 atoms): 75 to 108 s each on 16 vCPUs (Intel Xeon).", "RPBE single point on a slab in our DFT code, with a search for lower electronic states, 2 runs (168 to 214 atoms): 52 to 68 s each on 16 vCPUs (AMD EPYC).", "rev-vdW-DF2 force constants of an adsorbate by finite differences in our DFT code, 8 runs (214 atoms): 752 to 4,617 s each on 16 vCPUs (AMD EPYC, Intel Xeon)."]}